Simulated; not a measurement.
{"series": "Loss of OCH2CF3 from Si(OCH2CF3)Z3 as a radical, in the gas", "what_changes": "the ligand Z, which stays", "about": "These values are gathered from the members' own records, and the series may have further members that aren't given here. A pair of members is compared in the methods that have both. The methods disagree on it if two put it in opposite orders, each by more than any stated margin, and it's otherwise too close to tell if one is within that margin. Signs are counted likewise. A percentage is null where the mean size is within the margin. Agreement between methods doesn't show that they're right.", "quantities": [{"quantity": "the reaction's enthalpy at 298 K, in kJ/mol", "methods_and_checks": ["Single points, in Gaussian bases, on PBE0-D3(BJ) structures, with shared vibrational and spin–orbit terms. CCSD(T) is in a triple-zeta basis, with MP2's correction to quadruple zeta. A member may never have been made. The check that follows covers only the members that are marked as within it. On 36 measured main-group bond enthalpies (nearly all to H, halogens or alkyls, and none of them to Ga or In), ωB97M-V is off by a mean of 10 kJ/mol (3.1%), and passes the marks that were set beforehand."], "members": [{"member": "SiH3(OCH2CF3) (Z = H)", "ωB97M-V": 464.2, "PBE0-D3(BJ)": 435.2, "r²SCAN-D4": 428.9, "ωB97M(2)": 467.7, "CCSD(T)": 468.1}, {"member": "SiMe3(OCH2CF3) (Z = Me)", "ωB97M-V": 505.2, "PBE0-D3(BJ)": 470.5, "r²SCAN-D4": 467.2, "ωB97M(2)": 505.5, "CCSD(T)": 506.3}, {"member": "SiF3(OCH2CF3) (Z = F)", "ωB97M-V": 522.7, "PBE0-D3(BJ)": 491.9, "r²SCAN-D4": 488.9, "ωB97M(2)": 522.0, "CCSD(T)": 531.2}, {"member": "SiCl3(OCH2CF3) (Z = Cl)", "ωB97M-V": 487.8, "PBE0-D3(BJ)": 456.1, "r²SCAN-D4": 450.8, "ωB97M(2)": 493.3, "CCSD(T)": 495.8}, {"member": "Si(NMe2)3(OCH2CF3) (Z = NMe2, dimethylamido)", "ωB97M-V": 525.5, "PBE0-D3(BJ)": 487.3, "r²SCAN-D4": 480.7, "ωB97M(2)": 524.1, "CCSD(T)": 527.2}, {"member": "Si(OMe)3(OCH2CF3) (Z = OMe, methoxo)", "ωB97M-V": 531.9, "PBE0-D3(BJ)": 497.4, "r²SCAN-D4": 491.5, "ωB97M(2)": 531.0, "CCSD(T)": 537.0}], "agreement": {"margin": 4.0, "all methods": {"on_each_member's_sign": {"agree": 6, "disagree": 0}, "on_each_pair's_order": {"agree": 13, "disagree": 0, "too_close_to_tell": 2}}, "PBE0-D3(BJ) against ωB97M-V": {"on_each_member's_sign": {"agree": 6, "disagree": 0}, "on_each_pair's_order": {"agree": 14, "disagree": 0, "too_close_to_tell": 1}, "mean_difference": -33.2, "mean_absolute_difference_as_percent_of_the_mean_size": 6.5, "mean_absolute_difference_in_changes_between_members_as_percent_of_their_mean_size": 12.9}, "r²SCAN-D4 against ωB97M-V": {"on_each_member's_sign": {"agree": 6, "disagree": 0}, "on_each_pair's_order": {"agree": 13, "disagree": 0, "too_close_to_tell": 2}, "mean_difference": -38.2, "mean_absolute_difference_as_percent_of_the_mean_size": 7.5, "mean_absolute_difference_in_changes_between_members_as_percent_of_their_mean_size": 15.2}, "ωB97M(2) against ωB97M-V": {"on_each_member's_sign": {"agree": 6, "disagree": 0}, "on_each_pair's_order": {"agree": 14, "disagree": 0, "too_close_to_tell": 1}, "mean_difference": 1.05, "mean_absolute_difference_as_percent_of_the_mean_size": 0.4, "mean_absolute_difference_in_changes_between_members_as_percent_of_their_mean_size": 10.4}, "CCSD(T) against ωB97M-V": {"on_each_member's_sign": {"agree": 6, "disagree": 0}, "on_each_pair's_order": {"agree": 14, "disagree": 0, "too_close_to_tell": 1}, "mean_difference": 4.72, "mean_absolute_difference_as_percent_of_the_mean_size": 0.9, "mean_absolute_difference_in_changes_between_members_as_percent_of_their_mean_size": 12.2}}}, {"quantity": "the length of the bond that breaks, in Å", "methods_and_checks": ["Relaxed in PBE0-D3(BJ), in the DFT code. On 33 measured gas-phase bond lengths, PBE0-D3(BJ) is off by a mean of 0.009 Å (0.5%), and passes the marks that were set beforehand."], "members": [{"member": "SiH3(OCH2CF3) (Z = H)", "PBE0-D3(BJ)": 1.655}, {"member": "SiMe3(OCH2CF3) (Z = Me)", "PBE0-D3(BJ)": 1.67}, {"member": "SiF3(OCH2CF3) (Z = F)", "PBE0-D3(BJ)": 1.606}, {"member": "SiCl3(OCH2CF3) (Z = Cl)", "PBE0-D3(BJ)": 1.616}, {"member": "Si(NMe2)3(OCH2CF3) (Z = NMe2, dimethylamido)", "PBE0-D3(BJ)": 1.663}, {"member": "Si(OMe)3(OCH2CF3) (Z = OMe, methoxo)", "PBE0-D3(BJ)": 1.637}]}]}